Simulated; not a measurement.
{"formula": "Ba2Zn", "space_group": "I4/mmm", "property": "phonon-limited electrical resistivity", "method": {"name": "Harmonic phonons and their coupling to the electrons by linear response in r²SCAN, without spin–orbit coupling, and then the Boltzmann equation, whose result our own script scales to the converged plasma energy", "program": "dft", "known_error": "In our tests it gave 0.35 to 1.6 times the measured resistivities of 37 compounds, and typically 0.85 times."}, "notes": ["The mesh of phonons stands for a supercell 12 Å wide. The electrons' smearing of 0.4 eV, with which the phonons were calculated, can hide a weak charge-density wave. For the sums over the Fermi surface, the phonons and their coupling were interpolated onto a much denser mesh.", "The resistivity that is given without an axis is the inverse of the conductivity's mean over directions, the mean free path is a mean too, and the plasma energy a root mean square.", "In our tests on 20 superconductors, λ in r²SCAN was typically 1.5 times the value inferred from experiment."], "caution": "Some of these results are doubtful; see the notes after them.", "values": {"resistivity_300K_microohm_cm": 45, "resistivity_by_axis_300K_microohm_cm": {"a": 42, "c": 54}, "resistivity_rise_300K_percent_per_K": 0.34, "resistivity_77K_microohm_cm": 10, "resistivity_of_8nm_wire_along_best_of_three_axes_300K_microohm_cm": 55, "current_weighted_mean_free_path_300K_nm": 4.6, "drude_lifetime_300K_fs": 8.6, "electronic_thermal_conductivity_by_wiedemann_franz_300K_W_per_m_K": 16, "plasma_energy_eV": 3.5, "plasma_energy_by_axis_eV": {"a": 3.8, "c": 3.1}, "root_mean_square_fermi_speed_1e6_m_per_s": 0.43, "states_of_both_spins_at_fermi_level_per_eV_per_atom": 1.13, "electron_phonon_coupling_lambda": 0.49, "transport_electron_phonon_coupling": 0.5, "phonon_energy_below_which_half_of_the_transport_coupling_lies_meV": 8.1, "phonon_energy_below_which_half_of_the_resistivity_at_77K_lies_meV": 7.8}, "structure": {"cell": {"a": 4.111, "c": 15.045}, "sites": [["Ba", "4e", 0, 0, 0.3744], ["Zn", "2a", 0, 0, 0]], "relaxed_in": "r²SCAN+rVV10", "starting_structure": "a calculated one from the Materials Project"}, "ground_state": {"method": "r²SCAN+rVV10", "program": "dft", "energy_above_hull_meV_per_atom": 0, "magnetic_order": "none"}, "notes_on_the_results": {"notes": ["The values aren't for the structure given, but for the one to which it relaxes again in r²SCAN without dispersion forces, where its volume is 3.2% larger.", "The density of states is averaged over much less than 0.1 eV, and a mean over that range differs from it.", "In μΩ cm, the resistivity is 1207 times the transport coupling, λ_tr, over the square of the plasma energy in eV, times 0.99 for how fully 300 K excites the phonons, and times 0.95 for the rest: the current favours the states that scatter least, and the bands change within kT of the Fermi level. The rise with temperature and the value at 77 K are by Ziman's formula, which at 77 K lay 10 to 80% above the full Boltzmann equation in our tests.", "The wire is a square one along a, the best of three directions at right angles, whose walls scatter every electron diffusely. Wires in other directions may differ: in our two tests on cubic metals, they gave up to 7% more in NiAl, and about twice as much in ReO₃.", "The mean free path isn't scaled to the converged plasma energy, and its convergence with the mesh for the Fermi surface wasn't checked. With an eighth of the points on the mesh for the Fermi surface, the resistivity comes out 2% lower, and the wire's differs by 2%. The full mesh's density of states is within 3% of the converged one. The phonons' own mesh wasn't refined. The phonons were calculated directly at none of the wavevectors that would double the primitive cell, so an instability there could be missed."]}, "run_times": {"this_property": ["r²SCAN single point (3 atoms, 64 k-points): 5 s on 4 vCPUs (AMD EPYC).", "r²SCAN relaxation (3 atoms, 400 k-points, 5 steps): 13 s on 4 vCPUs (AMD EPYC).", "r²SCAN relaxation (3 atoms, 1,728 k-points, 4 steps): 7 s on 16 vCPUs (AMD EPYC).", "r²SCAN DFPT electron–phonon coupling with its ground state, Boltzmann resistivity and Eliashberg equations (3 atoms, 243 k-points, 9-point q-mesh, 9,000-point fine k- and q-mesh): 12 min on 16 vCPUs (AMD EPYC).", "Together these used 3.1 vCPU-hours."]}}